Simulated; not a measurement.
{"formula": "SrLaZn2Si2", "space_group": "P-3m1", "property": "surface energy and work function", "of": {"face": "(1 0 -1 1)", "termination": "half a plane of La, with Zn at 0.33 Å beneath it as cut"}, "method": {"name": "r²SCAN on a slab", "program": "dft", "known_error": "In our r²SCAN tests, work functions were 0.2 eV too low on average and up to 0.7 (37 faces of 16 crystals), and five elements' mean surface energies within 21% of measurement; compounds' are untested."}, "notes": ["The surface stress is rough: in our test on one face of a metal, it went from 0.8 to 1.9 N/m with the mesh and the thickness.", "The cut leaves half of one plane on each side, and a face that ends in a whole plane can have very different values.", "The slab is bare and stoichiometric. A learned potential (PET-OMat) chose its cut and starting positions, from which r²SCAN relaxed it. A reconstruction may have been missed, and no other thickness was tried."], "structure": {"cell": {"a": 4.232, "c": 8.968}, "sites": [["Sr", "1a", 0, 0, 0], ["La", "1b", 0, 0, 0.5], ["Zn", "2d", "1/3", "2/3", 0.2642], ["Si", "2d", "1/3", "2/3", 0.7405]], "relaxed_in": "r²SCAN", "starting_structure": "a calculated one from the Open Quantum Materials Database", "slab": {"atoms": 60, "thickness_A": 17.0, "surface_cell": {"a": 4.23, "b": 19.38, "gamma": 90.0}}}, "values": {"surface_energy_J_per_m2": 1.14, "work_function_eV": 2.96, "tensile_surface_stress_averaged_over_directions_N_per_m": 0.4, "outer_atoms_move_out_from_slab_middle_A": {"La": -0.17}}, "ground_state": {"method": "r²SCAN", "program": "dft", "energy_above_hull_meV_per_atom": 0, "magnetic_order": "none"}, "notes_on_the_results": {"notes": ["The cut breaks 9.8 Sr–Zn (3.40 Å), 7.3 La–Si (3.26 Å), 7.3 La–Zn (3.23 Å), 4.9 Sr–Si (3.37 Å) and 4.9 Zn–Si (2.44 Å) bonds per nm², for the two new faces together.", "Another cut of this face gives 1.15 J/m², as the mean of its two sides."]}, "run_times": {"this_property": ["The learned potential PET-OMat, first guess at the structure, which DFT may not use (6 atoms): 6 s on 4 vCPUs (AMD EPYC).", "The learned potential PET-OMat, screening and relaxations of candidate slabs, 3 runs (at most 112 atoms): from 39 s (1 face) to 2.2 min (13 faces) on 16 vCPUs (Intel Xeon), summing to 3.6 min.", "r²SCAN relaxation in a fixed cell, 6 runs (cell with vacuum): from 20 s (12 atoms, 81 k-points, 7 steps) to 2.4 min (30 atoms, 36 k-points, 6 steps) on 16 vCPUs (Intel Xeon), summing to 8.2 min.", "r²SCAN single point, 4 runs: from 24 s (6 atoms, 1,352 k-points) to 1.8 min (6 atoms, 1,560 k-points) on 4 vCPUs (Intel Xeon), summing to 4.5 min.", "r²SCAN single point, 8 runs: from 28 s (12 atoms, 832 k-points) to 2.7 min (60 atoms, 39 k-points, cell with vacuum) on 16 vCPUs (Intel Xeon), summing to 10 min.", "Together these used 6.2 vCPU-hours.", "These runs were for 6 cuts of its faces together."]}}